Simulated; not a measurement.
{"formula": "C18H17NO3S", "space_group": "P-1", "property": "spin–orbit splittings at the band edges", "method": {"name": "r²SCAN with spin–orbit coupling", "program": "dft", "known_error": "In our tests on 11 semiconductors with no atom heavier than tellurium, r²SCAN's split-off energies were typically 5% under the measured ones (in Carrier and Wei, arXiv:cond-mat/0403409), while its gaps are usually too narrow, and its spin splittings have had only one test against measurement (Sakano et al., arXiv:1205.3005)."}, "notes": ["The bands, and so the gap, were made self-consistent with spin–orbit coupling, with no atom moved.", "The crystal has an inversion, which with time reversal keeps every level twofold, so no band's spins are split.", "Coordinates of k are in the reciprocal axes of the conventional cell.", "The remaining notes are on the crystal's structure and ground state.", "In a crystal of molecules, the gap in r²SCAN+rVV10 was typically 35 to 45% narrower than by G₀W₀ in our tests."], "values": {"r²SCAN_gap_without_the_coupling_eV": 2.26, "r²SCAN_gap_with_the_coupling_eV": 2.26, "valence_top_at": "near k = (0.48, −0.46, 0.02)", "conduction_bottom_at": "near k = (0, 0.25, 0.29)", "valence_spin_splitting_meV": 0, "valence_spin_splitting_coefficient_α_eV_Å": 0, "conduction_spin_splitting_meV": 0, "conduction_spin_splitting_coefficient_α_eV_Å": 0}, "structure": {"cell": {"a": 6.876, "b": 10.578, "c": 10.65, "alpha": 91.03, "beta": 99.9, "gamma": 107.06}, "sites": [["C", "2i", 0.008, 0.2199, 0.2094], ["C", "2i", 0.0428, 0.3703, 0.3927], ["C", "2i", 0.0304, 0.8703, 0.357], ["C", "2i", 0.0823, 0.7146, 0.1605], ["C", "2i", 0.0723, 0.7429, 0.6874], ["C", "2i", 0.1017, 0.3209, 0.7945], ["C", "2i", 0.1298, 0.2418, 0.6948], ["C", "2i", 0.2004, 0.3031, 0.1899], ["C", "2i", 0.2345, 0.4478, 0.3741], ["C", "2i", 0.2134, 0.9068, 0.3096], ["C", "2i", 0.2384, 0.5216, 0.926], ["C", "2i", 0.2403, 0.0073, 0.8963], ["C", "2i", 0.2428, 0.8316, 0.2091], ["C", "2i", 0.3129, 0.4143, 0.2704], ["C", "2i", 0.3504, 0.2018, 0.5613], ["C", "2i", 0.4299, 0.0156, 0.846], ["C", "2i", 0.4322, 0.8635, 0.1574], ["C", "2i", 0.4588, 0.8885, 0.8055], ["H", "2i", 0.0265, 0.0993, 0.0654], ["H", "2i", 0.0151, 0.9288, 0.4369], ["H", "2i", 0.0234, 0.605, 0.5283], ["H", "2i", 0.1034, 0.6538, 0.0843], ["H", "2i", 0.1147, 0.5617, 0.8825], ["H", "2i", 0.2041, 0.4777, 1.015], ["H", "2i", 0.2609, 0.2762, 0.1091], ["H", "2i", 0.2483, 0.1995, 0.4698], ["H", "2i", 0.3213, 0.5333, 0.4392], ["H", "2i", 0.3302, 0.1011, 0.5916], ["H", "2i", 0.3375, 0.9908, 0.3579], ["H", "2i", 0.3853, 0.6005, 0.9472], ["H", "2i", 0.3804, 0.1006, 0.1981], ["H", "2i", 0.4092, 0.8121, 0.8705], ["H", "2i", 0.4608, 0.4752, 0.2524], ["H", "2i", 0.47, 0.7799, 0.1183], ["H", "2i", 0.5102, 0.2465, 0.5516], ["O", "2i", 0.226, 0.0997, 0.9639], ["O", "2i", 0.2666, 0.4281, 0.8391], ["O", "2i", 0.3135, 0.2839, 0.6565], ["N", "2i", 0.0758, 0.8927, 0.8772], ["S", "2i", 0.3102, 0.8277, 0.647]], "relaxed_in": "r²SCAN+rVV10", "starting_structure": "a measured one from the Crystallography Open Database"}, "ground_state": {"method": "r²SCAN+rVV10", "program": "dft", "energy_above_hull_meV_per_atom": 216, "magnetic_order": "none"}, "notes_on_the_results": {"notes": ["Without the coupling, neither edge is a threefold level that lies clear of the other bands, so no split-off energy is given.", "The remaining notes are on the crystal's structure and ground state.", "Its volume ends 6% smaller than in the measured structure from which it began. The calculation leaves out thermal and zero-point expansion."]}, "run_times": {"this_property": ["r²SCAN single point, 2 runs (80 atoms): 7 s (18 k-points) and 53 s (60 k-points) on 16 vCPUs.", "r²SCAN single point with band energies, 2 runs (80 atoms, 18 k-points): 32 s (bands at 45 k-points) and 46 s (bands at 80 k-points) on 16 vCPUs (Intel Xeon).", "r²SCAN+SOC single point with band energies (80 atoms, 18 k-points, with a search for the band edges over many further k-points): 55 s on 16 vCPUs (Intel Xeon).", "Together these used 51 vCPU-minutes."]}}